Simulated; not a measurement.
{"formula": "Rb2As3", "space_group": "Fmmm", "property": "Seebeck coefficient against doping and temperature", "of": {"carriers": "electrons"}, "method": {"name": "Boltzmann equation at a constant relaxation time, on HSE06's bands with spin–orbit coupling", "program": "The DFT code and BoltzTraP2 26.3.1", "known_error": "In our tests on 16 doped crystals with gaps under 1 eV in r²SCAN, it missed 66 measured coefficients by 20 μV/K in the median, and nine in ten by under 70. Our tests had bands that were fitted to HSE06's levels at fewer k-points."}, "notes": ["Each mass is that of one parabolic band with as many electrons and the same conductivity or Seebeck coefficient. Those are of the electrons alone, and count the undoped crystal's own among them.", "The values without an axis are for grains of all orientations side by side.", "While one sign of carrier conducts, the coefficient depends on how the relaxation time changes with energy, and not on its length. The second set of values has scattering in proportion to the density of states, which in doped crystals missed measurements by more, nearly always falling short, and sometimes had the wrong sign.", "Doping only moves the Fermi level in the static crystal's bands, which is crude at 10²¹ per cm³. Phonon drag and polarons are left out, and whether the crystal can be so doped or so heated isn't calculated."], "caution": "Some of these results are doubtful; see the notes after them.", "values": {"net_doping_per_cm3": [1e+18, 1e+19, 1e+20, 1e+21], "seebeck_coefficient_microvolt_per_K": {"300 K": [-563, -368, -196, -101], "600 K": [-712, -516, -324, -159], "900 K": [-155, -560, -380, -194]}, "seebeck_coefficient_with_scattering_by_density_of_states_microvolt_per_K": {"300 K": [-466, -269, -86, -20], "600 K": [-595, -403, -212, -86], "900 K": [393, -401, -298, -145]}, "seebeck_coefficient_by_axis_microvolt_per_K": {"a": {"300 K": [-621, -425, -244, -110], "600 K": [-742, -545, -350, -169], "900 K": [-222, -576, -393, -200]}, "b": {"300 K": [-583, -388, -216, -109], "600 K": [-716, -520, -326, -147], "900 K": [97, -527, -362, -166]}, "c": {"300 K": [-526, -330, -153, -80], "600 K": [-682, -486, -296, -159], "900 K": [-448, -569, -381, -211]}}, "conductivity_over_relaxation_time_1e18_per_ohm_m_s": {"300 K": [0.024, 0.24, 2.0, 11], "600 K": [0.013, 0.13, 1.3, 10], "900 K": [0.023, 0.11, 1.0, 9.4]}, "conductivity_over_relaxation_time_by_axis_1e18_per_ohm_m_s": {"a": {"300 K": [0.017, 0.17, 1.7, 13], "600 K": [0.014, 0.14, 1.3, 12], "900 K": [0.025, 0.12, 1.2, 11]}, "b": {"300 K": [0.018, 0.18, 1.6, 11], "600 K": [0.012, 0.12, 1.1, 9.4], "900 K": [0.027, 0.092, 0.88, 7.7]}, "c": {"300 K": [0.037, 0.35, 2.7, 9.3], "600 K": [0.015, 0.15, 1.4, 9.3], "900 K": [0.018, 0.11, 1.1, 9.2]}}, "undoped_seebeck_coefficient_microvolt_per_K": {"600 K": 405, "900 K": 281}, "undoped_seebeck_coefficient_with_scattering_by_density_of_states_microvolt_per_K": {"600 K": 734, "900 K": 502}, "undoped_seebeck_coefficient_by_axis_microvolt_per_K": {"a": {"600 K": 356, "900 K": 234}, "b": {"600 K": 606, "900 K": 435}, "c": {"600 K": 3, "900 K": -38}}, "undoped_conductivity_over_relaxation_time_1e18_per_ohm_m_s": {"600 K": 0.00072, "900 K": 0.027}, "undoped_conductivity_over_relaxation_time_by_axis_1e18_per_ohm_m_s": {"a": {"600 K": 0.00067, "900 K": 0.026}, "b": {"600 K": 0.0011, "900 K": 0.039}, "c": {"600 K": 0.00044, "900 K": 0.015}}, "undoped_carriers_of_each_sign_per_cm3": {"600 K": 1.3e+16, "900 K": 6.1e+17}, "fermi_level_above_the_conduction_band_bottom_eV": {"300 K": [-0.11, -0.04, 0.02, 0.12], "600 K": [-0.3, -0.18, -0.05, 0.09], "900 K": [-0.49, -0.33, -0.15, 0.05]}, "conductivity_mass_in_electron_masses": {"300 K": [1.2, 1.2, 1.4, 2.5], "600 K": [2.1, 2.1, 2.2, 2.7], "900 K": [2.7, 2.7, 2.7, 3.0]}, "seebeck_mass_in_electron_masses": {"300 K": [1.7, 1.7, 2.0, 3.7], "600 K": [2.8, 2.8, 2.9, 3.3], "900 K": [3.0, 3.0, 3.0, 3.0]}, "highest_power_factor_over_relaxation_time_1e10_W_per_m_K2_s": {"300 K": 12, "600 K": 26, "900 K": 35}, "doping_at_that_power_factor_per_cm3": {"300 K": 1e+21, "600 K": 1e+21, "900 K": 1e+21}, "seebeck_coefficient_at_that_power_factor_microvolt_per_K": {"300 K": -101, "600 K": -159, "900 K": -194}, "gap_of_these_bands_eV": 0.93}, "structure": {"cell": {"a": 9.049, "b": 10.098, "c": 15.087}, "sites": [["Rb", "8f", 0.25, 0.25, 0.25], ["Rb", "8h", 0, 0.2364, 0], ["As", "8i", 0, 0, 0.341], ["As", "16n", 0.2282, 0, 0.4209]], "relaxed_in": "r²SCAN+rVV10", "starting_structure": "a calculated one from the Materials Project"}, "ground_state": {"method": "r²SCAN+rVV10", "program": "dft", "energy_above_hull_meV_per_atom": 0, "magnetic_order": "none"}, "notes_on_the_results": {"notes": ["HSE06's levels were calculated at every k-point. A rough fit to them, from r²SCAN's bands, served only to choose the first of those k-points.", "The bands have a gap of 0.93 eV, against a gap of 0.65 eV in r²SCAN with spin–orbit coupling.", "Within 0.3 eV of their bottom, the conduction bands have minima at the zone-boundary point k = (0, 1, 0) (one valley), at the zone-boundary point k = (1, 0, 0) (one valley, 0.04 eV higher), at the zone-boundary point k = (0, 1, 0) (one valley, 0.12 eV higher) and at a point near k = (0, 0, 0.6) (2 valleys, 0.16 eV higher). Here k is in the reciprocal axes of the conventional cell. Valleys with a barrier of under 15 meV between them count as one. Where two bands cross, the interpolation can make the crossing look like a valley.", "The sums count the calculated bands' states within 1.2 eV of the band edges, with BoltzTraP2's limit on the Fermi function's argument (fd._FD_XMAX) set to 60. For the second set, our script finds the mean squared velocity at each energy in bins of 0.005 meV, on up to eight randomly shifted k-meshes.", "BoltzTraP2 interpolated the bands from 138 k-points that symmetry leaves distinct, and misses further points near the edges by about 1 meV. As a check, the sums were repeated with those further points in the interpolation, with other random shifts. That changes the given tables of Seebeck coefficients and conductivities by 2% or less, with a coefficient's size taken as at least 86 μV/K and at most 500.", "The undoped crystal's own electrons and holes change the coefficient by 10 μV/K or more up to 10¹⁹ per cm³ at 900 K, and the second set's often at heavier doping and lower temperature too. Those values hang on the gap, and on giving electrons and holes the same relaxation time.", "The undoped values hang on the gap, and the coefficient above all on the assumption that electrons and holes have the same relaxation time. At 600 K they hold only for a perfect crystal, since a real one's defects can outnumber so few carriers. At 300 K so few carriers cross the gap that they aren't given.", "The highest power factor is sought among the dopings of 10¹⁷ to 10²¹ per cm³ that give the coefficient the carriers' own sign, and leave the Fermi level within 0.5 eV of the gap. At 300, 600 and 900 K it is still rising at one of those limits.", "The remaining notes are on the crystal's structure and ground state.", "At its size, the gap in r²SCAN+rVV10 is typically 20 to 40% too narrow, by our tests, and can be under half the real one."]}, "run_times": {"this_property": ["r²SCAN single point, 2 runs (10 atoms): 8 s (32 k-points) and 15 s (128 k-points) on 4 vCPUs (AMD EPYC).", "r²SCAN single point with band energies (10 atoms, 75 k-points, bands at 71 k-points): 7 s on 16 vCPUs (AMD EPYC).", "r²SCAN single point with band energies, 3 runs (10 atoms, 75 k-points): from 11 s (bands at 5 k-points) to 14 s (bands at 10 k-points) on 4 vCPUs (AMD EPYC), summing to 37 s.", "r²SCAN+SOC single point with band energies, 6 runs (10 atoms, 75 k-points): from 7 s (bands at 12 k-points) to 60 s (bands at 95 k-points) on 16 vCPUs, summing to 2.1 min.", "Gaussian-process model of a hybrid's correction to the bands, 4 runs: 1 s each on 4 vCPUs (Intel Xeon), summing to 4 s.", "HSE06+SOC single point with band energies, 3 runs (10 atoms, 16 k-points, light settings): from 2.0 min to 2.0 min (both of those: bands at 12 k-points) on 16 vCPUs, summing to 6.0 min.", "HSE06+SOC single point with band energies, 3 runs (10 atoms, 16 k-points, light settings): from 2.9 min (bands at 9 k-points) to 33 min (bands at 84 k-points) on 16 vCPUs (Intel Xeon), summing to 59 min.", "BoltzTraP2, band interpolation and Boltzmann transport, 2 runs (10 atoms, 6 bands): 10 s (138 irreducible k-points) and 10 s (162 irreducible k-points) on 4 vCPUs (AMD EPYC).", "BoltzTraP2, band interpolation and search for valleys (10 atoms, 6 bands, 138 irreducible k-points): 4 s on 4 vCPUs (AMD EPYC).", "Together these used 18 vCPU-hours."]}}